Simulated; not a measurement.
{"formula": "Pd6AuIn", "space_group": "P-6m2", "property": "electric field gradients and quadrupole couplings", "method": {"name": "r²SCAN", "program": "dft", "known_error": "In our tests on 74 crystals, 83 quadrupole couplings of various elements lay typically 10% from the measured ones, and within 25% four times in five, though small ones can be far off."}, "notes": ["Spin–orbit coupling is left out, which can move the gradients at and beside Au and In. In our tests it moved some heavy elements' by next to nothing, and Bi's in Bi₂Se₃ by over half."], "caution": "Some of these results are doubtful; see the notes after them.", "values": {"sites": null}, "structure": {"cell": {"a": 5.609, "c": 4.632}, "sites": [["Pd", "3j", 0.5013, 0.4987, 0], ["Pd", "3k", 0.833, 0.167, 0.5], ["Au", "1a", 0, 0, 0], ["In", "1d", "1/3", "2/3", 0.5]], "relaxed_in": "r²SCAN", "starting_structure": "a calculated one from the Alexandria database"}, "ground_state": {"method": "r²SCAN", "program": "dft", "energy_above_hull_meV_per_atom": 24, "magnetic_order": "none"}, "notes_on_the_results": {"notes": ["The gradients are for atoms at rest. Vzz is the tensor's principal value of largest size, in 10²¹ V/m², and η its asymmetry. C_Q is the size of eQVzz/h, for ¹⁹⁷Au, which has spin 3/2 and Q = +547 mb (Stone, IAEA, INDC(NDS)-0833, 2021). A site's number counts its element's sites in the structure's order. None is given as a value, since a gradient at Au didn't settle.", "The gradient at Au didn't settle, since its Vzz of about −0.39 changes by 0.37 on a coarser mesh of k-points.", "Vzz at other sites: Pd1 +1.75, Pd2 +3.61, In +1.43.", "At another element's site that isn't called unsure, a coarser mesh of k-points may change the gradient by up to a quarter, or by 0.04 × 10²¹ V/m² where it is small.", "The remaining notes are on the crystal's structure and ground state.", "Another structure of this formula, one built by analogy with a form of Pd₆AuCd, in space group C2/m, lies 24 meV per atom below the crystal."]}, "run_times": {"this_property": ["r²SCAN single point with electric field gradients (8 atoms, 4,050 k-points, 800 eV cutoff): 60 s on 16 vCPUs (AMD EPYC).", "r²SCAN single point with electric field gradients (8 atoms, 2,016 k-points, 800 eV cutoff): 1.8 min on 4 vCPUs (AMD EPYC).", "Together these used 23 vCPU-minutes."]}}